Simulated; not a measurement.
{"formula": "Cs6H5Br", "space_group": "C2/m", "property": "effective masses", "method": {"name": "r²SCAN+rVV10 without spin–orbit coupling or phonons, as the bare bands' conductivity masses, averaged over each edge's carriers at 300 K", "program": "The DFT code and BoltzTraP2 26.3.1", "known_error": "In our tests against HSE06 with spin–orbit coupling, r²SCAN's mean masses were 8% off for the electrons of 12 semiconductors and 13% off for the holes of nine, which were mostly too light."}, "notes": ["A carrier's mass is the harmonic mean over directions.", "The distance to the next band is the least at one k-point, among the states within 0.1 eV of the edge.", "Coordinates of k are in the reciprocal axes of the conventional cell.", "The remaining notes are on the crystal's structure and ground state.", "The gap in r²SCAN+rVV10 is typically 20 to 30% too narrow, by our tests."], "structure": {"cell": {"a": 7.977, "b": 13.787, "c": 7.945, "beta": 109.69}, "sites": [["Cs", "4i", 0.2328, 0, 0.7708], ["Cs", "8j", 0.2296, 0.1806, 0.2404], ["H", "2a", 0, 0, 0], ["H", "4g", 0, 0.3388, 0], ["H", "4h", 0, 0.1688, 0.5], ["Br", "2d", 0, 0.5, 0.5]], "relaxed_in": "r²SCAN+rVV10", "starting_structure": "a calculated one from the Alexandria database"}, "values": {"electron_mass_mₑ": 0.9, "electron_masses_by_direction_mₑ": {"at 5° from [10−1]": 0.8, "along b": 0.94, "at 4° from [101]": 0.97}, "electron_density_of_states_mass_mₑ": 1.6, "effective_density_of_conduction_states_at_300_K_per_cm3": 5e+19, "conduction_bottom_at": "zone-boundary point k = (0, 1, 0)", "distance_to_the_next_conduction_band_eV": 0.25, "hole_mass_mₑ": 1.8, "hole_masses_by_direction_mₑ": {"at 2° from [101]": 1.4, "along [10−1]": 1.8, "along b": 2.9}, "hole_density_of_states_mass_mₑ": 3.0, "effective_density_of_valence_states_at_300_K_per_cm3": 1.3e+20, "valence_top_at": "Γ", "distance_to_the_next_valence_band_eV": 0.08}, "ground_state": {"method": "r²SCAN+rVV10", "program": "dft", "energy_above_hull_meV_per_atom": 30, "magnetic_order": "none"}, "notes_on_the_results": {"notes": ["The conduction band comes within 0.02 eV of its bottom at Γ too."]}, "run_times": {"this_property": ["r²SCAN+rVV10 single point with band energies, 5 runs (12 atoms, 3×3×3 k-mesh): from 8 s (bands at 46 k-points) to 24 s (bands at 320 k-points) on 16 vCPUs (Intel Xeon), summing to 68 s.", "BoltzTraP2, band interpolation and Boltzmann transport (12 atoms, 8 bands, 557 irreducible k-points): 6 s on 4 vCPUs (Intel Xeon).", "Together these used 19 vCPU-minutes."]}}